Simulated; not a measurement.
{"series": "Guests put into the same voids of amorphous Pd₈₀Si₂₀, in which only the guest changes", "guest": "Ag", "host": "amorphous Pd₈₀Si₂₀", "what": "One extra Ag atom, put in turn into each cell's roomiest void and the roomiest that lies 4.5 Å or more from that, and the lowest way that was found out of the place in which it comes to rest. That can be the site of a host atom, which it has pushed away. These are single hops, often uphill or with neighbours moving too, and not a path across the film.", "method": "Plane-wave PAW DFT in our DFT code, in neutral cells at the host's own lattice, with a Gaussian smearing of 0.1 eV and no vibrational terms. r²SCAN relaxed the atoms to about 0.025 eV/Å, and ran climbing-image elastic bands to 0.06, at the one k-point (¼, ¼, ¼) and without the program's default test that a top has only one unstable direction. Its energies are single points with a search for lower electronic states, on a shifted 2×2×2 mesh, with a smooth cutoff centred on 510 eV, and are extrapolated to no smearing. PBEsol and RPBE have the same structures, scaled to the host's volume in that functional, with no relaxation or search of their own, so a very low barrier can come out negative. They start from r²SCAN's state, or for a foreign guest from V to Ni afresh, with a moment on it.", "search": "The learned potential PET-MAD-S 1.6 let the guest fall, up to six times, to any lower state that it found within 2 Å or behind a barrier under 0.3 eV. It then pulled it in up to 16 directions until it rested in a well 2 Å or more away, and relaxed up to six of those paths. r²SCAN ran up to four of the lowest. From r²SCAN's start, another learned potential then made bands to up to 32 points around the guest, and r²SCAN ran up to three of the lowest. Where r²SCAN met a lower start, both searches proposed again from there, for up to six rounds in all. r²SCAN's lowest band from the last start that moves the guest 1.8 Å or more is given, with any that ends in a well preferred. In 2 of the voids a like guest's result pointed to a much lower path or site, so its path, or its whole structure with this guest in its place, was tried too, with more rounds from any lower start. ", "definitions": "The solution energy is the cell's with the guest, less the host's and that of an atom of the guest's element. Where the host relaxed to a lower state once the guest was taken out, that state is the reference (host_settled_by_eV). The barrier is the path's top over its start, and the top over the element is the sum of those two. Any settling of the glass along the path counts in its top and end. An element's reference is its crystal, relaxed in each functional: face-centred cubic Ag. A rate is (kT/h) exp(−barrier/kT), with that prefactor assumed, for a guest that is already at the start. It ignores the hop back, and so is no rate of diffusion. Neighbours lie within 0.45 Å of the sum of the two covalent radii. Charges and volumes are Bader's, and are null where the program warned of unstable basins at or beside the guest, and for Be, whose charges proved erratic. Moments are Hirshfeld's, and in a host that is otherwise no magnet a small one on the cell alone may be an artefact. atoms_near lists those within 3.6 Å of the guest, by their x, y and z from it in Å. band is at the one k-point, and gives each image's distance of the guest from its start in Å, and its energy in eV. Of the other bands, an unfinished one was usually stopped as too high, so its top is no saddle, and one to no well ends under 0.05 eV below its top. band's_warnings are the program's own codes. estimated_change_at_a_relaxed_volume_eV comes from the pressures and the bulk modulus, and isn't included in any value.", "lab_check": "This missed its check. In 16 scored cases in Pd–Cu–Si and Fe–Ni–B glasses, the main method's mean barrier was on average 58% from the measured activation energy of diffusion (as tabulated by Faupel et al., Rev. Mod. Phys., 2003), and too low in all, where our mark was 25%. So these single hops' barriers and rates shouldn't be taken for those of long-range diffusion. Changes between guests in one glass were off by a mean of 0.84 eV, or 95% of their measured size, and 29 of the 45 over 0.3 eV had the right sign. No solution energy was checked.", "known_errors": "Sites differ, so in nitrides and carbides a case's mean solution energy has a standard error of about 0.24 eV (34% of its typical size), and its mean barrier one of 0.23 eV (18%). In other hosts those are 0.16 eV (26%) and 0.18 eV (16%). A missed path leaves a barrier too high, and a missed site leaves a solution energy too high and usually its barrier too low. A settling of the glass that no run exposed counts as binding, and leaves a solution energy too low. The later rounds of the search lowered the first round's top by over 0.1 eV in 161 of 791 voids. In 5% of hops the motion across the top is chiefly the host's, so the barrier of the guest's own step may differ. In 15 cases, a search twice as hard from another seed moved 90 solution energies by a mean of 0.24 eV (31% of their mean size): 22 down and 14 up by over 0.1 eV, and at worst by 2.0. It moved 88 barriers by a mean of 0.29 eV (22% of their mean size): 22 down and 24 up by over 0.1 eV, and at worst by 2.5. It moved those 15 cases' mean barriers by a mean of 0.16 eV (12% of their mean size). Going from the one k-point to the mesh moved 1309 barriers of voids and vacancies by a mean of 0.05 eV (5% of their mean size), and a 3×3×3 mesh then moved 16 voids' barriers by a mean of 0.02 eV (1% of their mean size). VASP's r²SCAN, on the same structures, differed from 23 barriers by a mean of 0.005 eV (0.5% of their mean size). The test of a top's order left 13 voids' barriers unchanged, 12 of them in metallic glasses. Three more, in trial cells of nitrides, gave no comparison, as the repeat found a lower start. No larger cell was tried.", "the_host": {"cells": "3 periodic cells with no surface, chosen from four or five for a low energy and no strong Bragg peak, though so small a cell can be partly ordered or demixed. Learned potentials quenched them from the melt (NEP89, under 1 GPa, at about 2 and 8 K/ps). The learned PET-MAD-S 1.6 annealed each briefly and kept whichever of 490 or more local disturbances, swaps of unlike atoms among them, lowered it, and r²SCAN relaxed it to about zero stress. Such a glass can still settle further, and a deposited film can be more porous, less pure or crystalline.", "atoms_in_a_cell": {"Pd": 80, "Si": 20}, "in_r²SCAN_without_spin": {"density_g_cm3": 10.2, "one_cell's_rough_bulk_modulus_GPa": 170, "states_at_the_Fermi_level_per_eV_and_atom": 0.42, "mean_Bader_charges_e": {"Pd": -0.27, "Si": 1.08}}}, "over_the_voids": {"solution_energy_eV": {"count": 6, "mean": {"r²SCAN": 0.54, "PBEsol": 0.52, "RPBE": 0.54}, "r²SCAN's_range": [0.36, 0.68], "r²SCAN's_standard_error": 0.05, "methods'_agreement_beyond_0.05_eV": {"on_each_member's_sign": {"agree": 6, "disagree": 0}, "on_each_pair's_order": {"agree": 5, "disagree": 2, "too_close_to_tell": 8}}}, "barrier_eV": {"count": 6, "mean": {"r²SCAN": 1.14, "PBEsol": 1.25, "RPBE": 1.04}, "r²SCAN's_range": [0.62], "r²SCAN's_standard_error": 0.12, "methods'_agreement_beyond_0.05_eV": {"on_each_member's_sign": {"agree": 6, "disagree": 0}, "on_each_pair's_order": {"agree": 12, "disagree": 1, "too_close_to_tell": 2}}}, "top_over_the_element_eV": {"count": 6, "mean": {"r²SCAN": 1.68, "PBEsol": 1.76, "RPBE": 1.58}, "r²SCAN's_range": [1.12, 1.98], "r²SCAN's_standard_error": 0.13, "methods'_agreement_beyond_0.05_eV": {"on_each_member's_sign": {"agree": 6, "disagree": 0}, "on_each_pair's_order": {"agree": 14, "disagree": 0, "too_close_to_tell": 1}}}}, "voids": [{"cell": 1, "took_the_site_of_a_host_atom": "Pd", "solution_energy_eV": {"r²SCAN": 0.36, "PBEsol": 0.3, "RPBE": 0.35}, "barrier_eV": {"r²SCAN": 1.15, "RPBE": 1.05}, "top_over_the_element_eV": {"r²SCAN": 1.51, "PBEsol": 1.58, "RPBE": 1.41}, "end_over_start_eV": {"r²SCAN": 1.08, "PBEsol": 1.2, "RPBE": 0.97}, "log10_of_the_hop's_rate_per_s": {"100 °C": {"r²SCAN": -2.6, "PBEsol": -4.4, "RPBE": -1.3, "spread": 3.1}, "400 °C": {"r²SCAN": 4.5, "PBEsol": 3.6, "RPBE": 5.3, "spread": 1.7}}, "in_r²SCAN": {"start's_distance_from_the_void_Å": 2.3, "at_the_start": {"neighbours": {"Pd": {"count": 10, "shortest_Å": 2.65, "mean_Å": 2.86}, "Si": {"count": 1, "shortest_Å": 2.52, "mean_Å": 2.52}}, "charge_e": 0.06, "volume_Å³": 16.3, "moment_μB": 0.0}, "host_atoms_displaced_over_1_Å_at_the_start": {"Pd": 3, "Si": 1}, "rise_in_the_cell's_pressure_on_insertion_GPa": 2.0, "estimated_change_at_a_relaxed_volume_eV": {"solution_energy": -0.11, "barrier": -0.07}, "at_the_top": {"neighbours": {"Pd": {"count": 9, "shortest_Å": 2.6, "mean_Å": 2.79}, "Si": {"count": 1, "shortest_Å": 2.63, "mean_Å": 2.63}}, "charge_e": 0.09, "volume_Å³": 15.7, "moment_μB": 0.0}, "moving_most_across_the_top": "Pd, 5.1 Å from the guest", "at_the_end": {"neighbours": {"Pd": {"count": 9, "shortest_Å": 2.61, "mean_Å": 2.76}, "Si": {"count": 1, "shortest_Å": 2.66, "mean_Å": 2.66}}, "charge_e": 0.09, "volume_Å³": 15.4, "moment_μB": 0.0}, "jump_Å": 2.05, "neighbours_left_behind": 4, "other_atoms_that_moved_over_1_Å": ["Pd 1.9", "Pd 1.4"], "band": [[0.0, 0.0], [0.2, 0.13], [0.4, 0.35], [0.6, 0.7], [1.0, 1.03], [1.2, 1.19], [1.6, 1.23], [1.8, 1.25], [1.9, 1.21], [2.0, 1.14], [2.0, 1.1]], "other_bands'_tops_eV": ["1.25", "1.31", "2.03", "1.44 (unfinished)"], "moved_with_spin": false, "rise_in_the_cell's_pressure_from_start_to_top_GPa": 0.55}}, {"cell": 1, "solution_energy_eV": {"r²SCAN": 0.56, "PBEsol": 0.53, "RPBE": 0.54}, "barrier_eV": {"r²SCAN": 1.32, "PBEsol": 1.48, "RPBE": 1.19}, "top_over_the_element_eV": {"PBEsol": 2.01, "RPBE": 1.73}, "end_over_start_eV": {"r²SCAN": 0.95, "PBEsol": 1.04, "RPBE": 0.88}, "log10_of_the_hop's_rate_per_s": {"100 °C": {"r²SCAN": -5.0, "PBEsol": -7.1, "RPBE": -3.2, "spread": 3.9}, "400 °C": {"r²SCAN": 3.3, "PBEsol": 2.1, "RPBE": 4.2, "spread": 2.1}}, "in_r²SCAN": {"start's_distance_from_the_void_Å": 0.8, "at_the_start": {"neighbours": {"Pd": {"count": 9, "shortest_Å": 2.62, "mean_Å": 2.75}, "Si": {"count": 2, "shortest_Å": 2.7, "mean_Å": 2.75}}, "charge_e": 0.1, "volume_Å³": 15.0, "moment_μB": 0.0}, "host_atoms_displaced_over_1_Å_at_the_start": {"Si": 1}, "rise_in_the_cell's_pressure_on_insertion_GPa": 2.08, "estimated_change_at_a_relaxed_volume_eV": {"solution_energy": -0.12, "barrier": -0.1}, "at_the_top": {"neighbours": {"Pd": {"count": 9, "shortest_Å": 2.59, "mean_Å": 2.77}, "Si": {"count": 1, "shortest_Å": 2.78, "mean_Å": 2.78}}, "charge_e": 0.14, "volume_Å³": 15.5, "moment_μB": 0.0, "atoms_near": "Pd -1.14 1.50 1.78; Pd 2.40 0.41 -0.88; Pd -0.68 -2.52 -0.38; Pd 1.19 -1.80 1.61; Pd -1.21 -0.13 -2.44; Pd -0.09 2.51 -1.18; Si -2.19 1.69 -0.31; Pd -2.82 -0.53 -0.19; Pd 1.52 0.66 2.42; Pd 1.18 -1.48 -2.45; Si 1.00 1.01 -2.77; Si 1.80 -2.74 -0.38"}, "moving_most_across_the_top": "Pd, 2.6 Å from the guest", "at_the_end": {"neighbours": {"Pd": {"count": 9, "shortest_Å": 2.63, "mean_Å": 2.83}, "Si": {"count": 1, "shortest_Å": 2.59, "mean_Å": 2.59}}, "charge_e": 0.13, "volume_Å³": 15.7, "moment_μB": 0.0}, "jump_Å": 2.88, "neighbours_left_behind": 7, "other_atoms_that_moved_over_1_Å": ["Pd 1.8", "Si 1.5", "Pd 1.3", "Si 1.3", "Pd 1.3", "Pd 1.2", "Pd 1.2", "Pd 1.1", "Pd 1.1", "Pd 1.1", "Pd 1.1"], "band": [[0.0, 0.0], [0.1, 0.16], [0.2, 0.32], [0.3, 0.65], [0.9, 0.71], [1.3, 0.8], [1.9, 0.96], [2.7, 1.19], [3.1, 1.36], [3.1, 1.16], [2.9, 0.99]], "other_bands'_tops_eV": ["1.54", "1.92", "1.22 (to no well)", "1.49 (unfinished)", "1.67 (unfinished)"], "moved_with_spin": false, "rise_in_the_cell's_pressure_from_start_to_top_GPa": 0.77}}, {"cell": 2, "solution_energy_eV": {"r²SCAN": 0.66, "PBEsol": 0.58, "RPBE": 0.66}, "barrier_eV": {"r²SCAN": 1.03, "PBEsol": 1.06, "RPBE": 0.95}, "top_over_the_element_eV": {"r²SCAN": 1.69, "PBEsol": 1.64, "RPBE": 1.61}, "end_over_start_eV": {"r²SCAN": 0.91, "PBEsol": 1.06, "RPBE": 0.78}, "log10_of_the_hop's_rate_per_s": {"100 °C": {"r²SCAN": -1.0, "PBEsol": -1.4, "RPBE": 0.1, "spread": 1.5}, "400 °C": {"r²SCAN": 5.4, "PBEsol": 5.2, "RPBE": 6.1, "spread": 0.9}}, "in_r²SCAN": {"start's_distance_from_the_void_Å": 0.8, "at_the_start": {"neighbours": {"Pd": {"count": 10, "shortest_Å": 2.61, "mean_Å": 2.78}, "Si": {"count": 1, "shortest_Å": 2.75, "mean_Å": 2.75}}, "charge_e": 0.12, "volume_Å³": 14.9, "moment_μB": 0.0, "atoms_near": "Pd -0.75 0.89 2.34; Pd 2.37 -0.51 -1.16; Pd -0.07 -2.54 -0.92; Pd 1.74 -1.11 1.79; Pd -0.58 1.71 -2.05; Si 0.53 -0.68 -2.62; Pd -0.08 2.73 0.47; Pd -1.87 -0.66 -1.94; Pd -2.66 0.95 0.34; Pd -2.26 -1.69 0.91; Pd 2.45 1.59 0.66; Si -0.69 -1.47 2.78; Si 1.49 2.59 -1.40; Si 1.63 -3.14 0.57"}, "host_atoms_displaced_over_1_Å_at_the_start": {"Pd": 2, "Si": 1}, "rise_in_the_cell's_pressure_on_insertion_GPa": 1.89, "estimated_change_at_a_relaxed_volume_eV": {"solution_energy": -0.1, "barrier": -0.04}, "at_the_top": {"neighbours": {"Pd": {"count": 8, "shortest_Å": 2.53, "mean_Å": 2.68}, "Si": {"count": 1, "shortest_Å": 2.66, "mean_Å": 2.66}}, "charge_e": 0.05, "volume_Å³": 15.6, "moment_μB": 0.0}, "moving_most_across_the_top": "the guest", "at_the_end": {"neighbours": {"Pd": {"count": 11, "shortest_Å": 2.6, "mean_Å": 2.88}, "Si": {"count": 1, "shortest_Å": 2.57, "mean_Å": 2.57}}, "charge_e": 0.07, "volume_Å³": 15.9, "moment_μB": 0.0}, "jump_Å": 3.86, "neighbours_left_behind": 8, "other_atoms_that_moved_over_1_Å": ["Si 3.3", "Pd 1.9", "Pd 1.8", "Pd 1.6"], "band": [[0.0, 0.0], [0.3, 0.11], [0.6, 0.05], [0.9, 0.53], [1.2, 0.45], [1.7, 0.29], [2.2, 0.55], [2.7, 0.84], [3.2, 0.97], [3.6, 0.89], [3.9, 0.8]], "other_bands'_tops_eV": ["1.06", "1.17 (unfinished)", "1.77 (unfinished)", "1.85 (unfinished)", "1.88 (unfinished)"], "moved_with_spin": false, "rise_in_the_cell's_pressure_from_start_to_top_GPa": 0.39}}, {"cell": 2, "solution_energy_eV": {"r²SCAN": 0.51, "PBEsol": 0.63, "RPBE": 0.51}, "barrier_eV": {"r²SCAN": 0.62, "PBEsol": 0.62, "RPBE": 0.57}, "top_over_the_element_eV": {"r²SCAN": 1.12, "PBEsol": 1.25, "RPBE": 1.08}, "end_over_start_eV": {"r²SCAN": 0.43, "PBEsol": 0.39, "RPBE": 0.36}, "log10_of_the_hop's_rate_per_s": {"100 °C": {"r²SCAN": 4.6, "PBEsol": 4.5, "RPBE": 5.1, "spread": 0.6}, "400 °C": {"r²SCAN": 8.5, "PBEsol": 8.5, "RPBE": 8.9, "spread": 0.4}}, "in_r²SCAN": {"start's_distance_from_the_void_Å": 0.9, "at_the_start": {"neighbours": {"Pd": {"count": 9, "shortest_Å": 2.64, "mean_Å": 2.79}, "Si": {"count": 1, "shortest_Å": 2.93, "mean_Å": 2.93}}, "charge_e": 0.1, "volume_Å³": 16.1, "moment_μB": 0.0}, "host_atoms_displaced_over_1_Å_at_the_start": {"Pd": 10, "Si": 3}, "rise_in_the_cell's_pressure_on_insertion_GPa": 2.56, "estimated_change_at_a_relaxed_volume_eV": {"solution_energy": -0.18, "barrier": -0.01}, "at_the_top": {"neighbours": {"Pd": {"count": 8, "shortest_Å": 2.58, "mean_Å": 2.74}, "Si": {"count": 1, "shortest_Å": 2.9, "mean_Å": 2.9}}, "charge_e": 0.09, "volume_Å³": 16.4, "moment_μB": 0.0}, "moving_most_across_the_top": "the guest", "at_the_end": {"neighbours": {"Pd": {"count": 10, "shortest_Å": 2.63, "mean_Å": 2.8}, "Si": {"count": 1, "shortest_Å": 2.43, "mean_Å": 2.43}}, "charge_e": 0.02, "volume_Å³": 15.1, "moment_μB": 0.0}, "jump_Å": 2.68, "neighbours_left_behind": 5, "other_atoms_that_moved_over_1_Å": ["Pd 2.4", "Si 2.3", "Pd 2.0", "Pd 1.4", "Pd 1.4", "Pd 1.4", "Pd 1.3", "Pd 1.1", "Pd 1.1"], "band": [[0.0, 0.0], [0.3, 0.12], [0.5, 0.28], [0.8, 0.6], [1.4, 0.66], [1.8, 0.64], [2.1, 0.62], [2.3, 0.42], [2.5, 0.38], [2.6, 0.37], [2.7, 0.3]], "other_bands'_tops_eV": ["1.06", "1.45", "0.92 (unfinished)", "1.17 (unfinished)", "1.45 (unfinished)", "1.45 (unfinished)"], "moved_with_spin": false, "rise_in_the_cell's_pressure_from_start_to_top_GPa": 0.07}}, {"cell": 3, "took_the_site_of_a_host_atom": "Pd", "solution_energy_eV": {"r²SCAN": 0.48, "PBEsol": 0.54, "RPBE": 0.51}, "barrier_eV": {"PBEsol": 1.44, "RPBE": 1.29}, "top_over_the_element_eV": {"PBEsol": 1.98, "RPBE": 1.79}, "end_over_start_eV": {"PBEsol": 1.24, "RPBE": 1.22}, "log10_of_the_hop's_rate_per_s": {"100 °C": {"r²SCAN": -5.9, "PBEsol": -6.5, "RPBE": -4.5, "spread": 2.0}, "400 °C": {"r²SCAN": 2.7, "PBEsol": 2.4, "RPBE": 3.5, "spread": 1.1}}, "in_r²SCAN": {"start's_distance_from_the_void_Å": 3.2, "at_the_start": {"neighbours": {"Pd": {"count": 10, "shortest_Å": 2.62, "mean_Å": 2.83}, "Si": {"count": 1, "shortest_Å": 2.62, "mean_Å": 2.62}}, "charge_e": 0.09, "volume_Å³": 15.8, "moment_μB": 0.0, "atoms_near": "Si -2.40 0.68 0.78; Pd 0.28 -0.67 -2.52; Pd -0.66 2.13 1.50; Pd 1.70 0.02 2.10; Pd -0.19 -2.07 1.82; Pd 2.14 -1.76 -0.28; Pd -2.20 0.86 -1.54; Pd 1.98 2.14 0.25; Pd -2.48 -1.55 -0.26; Pd 0.21 2.18 -1.97; Pd -0.23 -3.09 -0.55"}, "host_atoms_displaced_over_1_Å_at_the_start": {"Pd": 22, "Si": 7}, "rise_in_the_cell's_pressure_on_insertion_GPa": 2.21, "estimated_change_at_a_relaxed_volume_eV": {"solution_energy": -0.15, "barrier": -0.09}, "at_the_top": {"neighbours": {"Pd": {"count": 10, "shortest_Å": 2.62, "mean_Å": 2.82}, "Si": {"count": 2, "shortest_Å": 2.82, "mean_Å": 2.89}}, "charge_e": 0.17, "volume_Å³": 15.1, "moment_μB": 0.0}, "moving_most_across_the_top": "Pd, 2.7 Å from the guest", "at_the_end": {"neighbours": {"Pd": {"count": 9, "shortest_Å": 2.64, "mean_Å": 2.73}, "Si": {"count": 2, "shortest_Å": 2.69, "mean_Å": 2.73}}, "charge_e": 0.14, "volume_Å³": 14.5, "moment_μB": 0.0}, "jump_Å": 2.64, "neighbours_left_behind": 6, "other_atoms_that_moved_over_1_Å": ["Pd 1.3", "Pd 1.2", "Pd 1.0"], "band": [[0.0, 0.0], [0.2, 0.17], [0.5, 0.6], [1.1, 1.19], [1.6, 1.51], [2.1, 1.6], [2.4], [2.6, 1.55], [2.6, 1.52]], "other_bands'_tops_eV": ["1.62", "1.71", "1.79 (unfinished)", "1.86 (unfinished)", "1.92 (unfinished)", "2.15 (unfinished)"], "moved_with_spin": false, "rise_in_the_cell's_pressure_from_start_to_top_GPa": 0.63}}, {"cell": 3, "solution_energy_eV": {"r²SCAN": 0.68, "PBEsol": 0.52, "RPBE": 0.69}, "barrier_eV": {"r²SCAN": 1.3, "PBEsol": 1.6, "RPBE": 1.19}, "top_over_the_element_eV": {"r²SCAN": 1.98, "PBEsol": 2.12}, "end_over_start_eV": {"r²SCAN": 0.92, "PBEsol": 1.06, "RPBE": 0.84}, "log10_of_the_hop's_rate_per_s": {"100 °C": {"r²SCAN": -4.7, "PBEsol": -8.8, "RPBE": -3.2, "spread": 5.6}, "400 °C": {"r²SCAN": 3.4, "PBEsol": 1.1, "RPBE": 4.2, "spread": 3.1}}, "in_r²SCAN": {"start's_distance_from_the_void_Å": 2.7, "at_the_start": {"neighbours": {"Pd": {"count": 11, "shortest_Å": 2.64, "mean_Å": 2.78}}, "charge_e": 0.1, "volume_Å³": 15.1, "moment_μB": 0.0}, "host_atoms_displaced_over_1_Å_at_the_start": {"Pd": 12, "Si": 6}, "rise_in_the_cell's_pressure_on_insertion_GPa": 1.76, "estimated_change_at_a_relaxed_volume_eV": {"solution_energy": -0.09, "barrier": -0.18}, "at_the_top": {"neighbours": {"Pd": {"count": 8, "shortest_Å": 2.59, "mean_Å": 2.77}}, "charge_e": 0.14, "volume_Å³": 16.7, "moment_μB": 0.0}, "moving_most_across_the_top": "the guest", "at_the_end": {"neighbours": {"Pd": {"count": 12, "shortest_Å": 2.61, "mean_Å": 2.91}, "Si": {"count": 1, "shortest_Å": 2.72, "mean_Å": 2.72}}, "charge_e": 0.13, "volume_Å³": 15.5, "moment_μB": 0.0}, "jump_Å": 2.18, "neighbours_left_behind": 4, "other_atoms_that_moved_over_1_Å": ["Pd 1.9", "Pd 1.5", "Pd 1.2", "Pd 1.1", "Pd 1.1"], "band": [[0.0, 0.0], [0.1, 0.07], [0.1, 0.5], [0.4, 0.93], [0.6, 0.86], [0.5, 0.71], [0.6, 0.81], [0.6, 1.12], [1.1], [1.9, 0.85], [2.2, 0.73]], "other_bands'_tops_eV": ["1.17", "1.88", "1.88", "0.90 (to no well)", "1.41 (unfinished)"], "proposed_paths_that_gave_no_band": 1, "moved_with_spin": false, "rise_in_the_cell's_pressure_from_start_to_top_GPa": 1.32}}], "run_times": ["a search for paths on the learned potential PET-MAD-S 1.6 (101 atoms): 3,704 s on 16 vCPUs (Intel Xeon).", "r²SCAN relaxations and elastic bands in our DFT code, for a guest in a void, 19 runs (101 atoms): 29 to 242 s each on one H100.", "searches for saddles and their ends with a learned potential, and not DFT, 8 runs (101 atoms): 22 to 200 s each on one shared H100.", "searches for lower electronic states, and single points in r²SCAN, PBEsol and RPBE, in our DFT code, 7 runs (100 to 101 atoms): 33 to 84 s each on one H100.", "a search for paths on the learned potential PET-MAD-S 1.6, 3 runs (101 atoms): 1,435 to 2,035 s each on 4 vCPUs (AMD EPYC).", "r²SCAN relaxation of an element's crystal in our DFT code (1 atoms): 8 s on 8 vCPUs (AMD EPYC).", "PBEsol relaxation of an element's crystal in our DFT code (1 atoms): 6 s on 8 vCPUs (AMD EPYC).", "RPBE relaxation of an element's crystal in our DFT code (1 atoms): 7 s on 8 vCPUs (AMD EPYC).", "searches for lower electronic states, and single points in r²SCAN, PBEsol and RPBE, in our DFT code, 2 runs (100 atoms): 31 to 34 s each on one H200."]}